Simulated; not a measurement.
{"formula": "BaO", "space_group": "Fm-3m", "property": "relaxed structure and ground state", "method": {"name": "vdW-DF-cx", "program": "VASP 6.6.1", "in_general": "The crystal is relaxed with density functional theory in VASP, a plane-wave PAW code, using vdW-DF-cx, a nonlocal van der Waals functional, with spin. DFT starts from a learned potential's guess (PET-MAD or PET-OMat) where that lies near the starting structure, and from the starting structure too where the guess goes far. A few collinear magnetic orders are tried wherever a moment survives, and the relaxation keeps the starting symmetry unless such an order lowers it. All this is at 0 K, for perfectly ordered crystals, without zero-point energy, spin–orbit coupling or a Hubbard U. VASP gives the energies, forces and stresses, and our own optimiser moves the atoms and the cell, with the stress corrected for the finite cutoff."}, "values": {"volume_Å3_per_atom": 20.79, "density_g_per_cm3": 6.12, "formation_energy_eV_per_atom": -2.7, "band_gap_eV": 1.93, "least_direct_gap_eV": 1.93, "magnetic_order": "none"}, "structure": {"cell": {"a": 5.499}, "sites": [["Ba", "4a", 0, 0, 0], ["O", "4b", 0.5, 0.5, 0.5]], "relaxed_in": "vdW-DF-cx", "starting_structure": "a measured one from the Crystallography Open Database", "before_relaxation": {"space_group": "Fm-3m", "cell": {"a": 5.523}, "sites": [["Ba", "4a", 0, 0, 0], ["O", "4b", 0.5, 0.5, 0.5]]}}, "measured": ["Measured at an unlisted temperature: a = 5.523 Å (Wyckoff, Crystal Structures, volume 1, 1963; COD 9008599). That cell is probably in the old kX units, and so may be 0.2% too short. The relaxed volume is 1.3% smaller."], "notes_on_the_results": {"notes": ["Relaxed BaO: space group Fm-3m, 2 atoms in the primitive cell, 20.79 Å³ per atom, 6.12 g/cm³", "Neighbours: Ba has 6 O at 2.75 Å [BaO₆ octahedron]. O has 6 Ba at 2.75 Å. The shortest Ba–Ba distance is 3.89 Å.", "Formation energy: −2.700 eV per atom, from bcc Ba (space group Im-3m) and O₂ molecules.", "Magnetism: no moments survive from a start with parallel spins.", "Band gap (vdW-DF-cx): 1.93 eV, direct, at X."]}, "run_times": {"this_calculation": ["The learned potential PET-MAD, first guess at the structure, which DFT may not use (2 atoms): 9 s on 4 vCPUs (AMD EPYC).", "VASP, vdW-DF-cx single point, 2 runs (2 atoms): 14 s (5×5×5 k-mesh, spin-polarised, light settings) and 19 s (8×8×8 k-mesh) on 16 vCPUs (Intel Xeon).", "The learned potential PET-OMat, finite-difference Hessian to precondition DFT's relaxation (2 atoms): 11 s on 4 vCPUs (AMD EPYC).", "VASP, vdW-DF-cx relaxation (2 atoms, 5×5×5 k-mesh, 3 steps): 24 s on 16 vCPUs (AMD EPYC).", "VASP, vdW-DF-cx single point with band energies (2 atoms, 6×6×6 k-mesh, bands at 91 k-points): 21 s on 16 vCPUs (AMD EPYC).", "Together these used 22 vCPU-minutes."]}}